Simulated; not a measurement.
{"formula": "LaMnZn11", "space_group": "C2/m", "property": "plasma frequency and Fermi velocity", "method": {"name": "r²SCAN", "program": "The DFT code and BoltzTraP2 26.3.1", "known_error": "In our tests on 28 metals, its plasma frequencies missed the measured ones by 13% in the median and were mostly too high, most of all in the magnets Fe and FeSn, at 1.7 and 2.6 times the measured."}, "notes": ["BoltzTraP2 interpolated the bands from 6562 irreducible k-points. The sums over the Fermi surface are at 300 K, without spin–orbit coupling, averaged over magnetic domains. The plasma frequency is Drude's, unscreened. All electrons are taken to have one mean free path λ, which isn't calculated. Correlations that make electrons heavier are left out.", "These are the figures of the magnetic order that is given, and can change much with that order.", "The remaining notes are on the crystal's structure and ground state.", "r²SCAN can give a metal moments that are too large, or that the real one lacks, and can choose the wrong order."], "caution": "The crystal's structure or ground state is in some doubt; see the notes after the results.", "values": {"plasma_frequency_eV": 3.4, "rms_fermi_velocity_1e5_m_per_s": 5.54, "resistivity_times_mean_free_path_1e-16_ohm_m2": 25.9, "lowest_plasma_frequency_eV": 2.83, "highest_plasma_frequency_eV": 4.12, "resistivity_times_mean_free_path_along_best_axis_1e-16_ohm_m2": 19.3, "resistivity_times_mean_free_path_along_worst_axis_1e-16_ohm_m2": 32.8}, "structure": {"cell": {"a": 5.126, "b": 12.7, "c": 6.845, "beta": 112.08}, "sites": [["La", "2a", 0, 0, 0], ["Mn", "2d", 0, 0.5, 0.5], ["Zn", "2c", 0, 0, 0.5], ["Zn", "4e", 0.25, 0.25, 0], ["Zn", "8j", 0.1137, 0.3854, 0.2273], ["Zn", "8j", 0.1929, 0.1772, 0.3578]], "relaxed_in": "r²SCAN", "starting_structure": "a calculated one from the Alexandria database"}, "ground_state": {"method": "r²SCAN", "program": "dft", "energy_above_hull_meV_per_atom": 45, "magnetic_order": "antiferromagnetic"}, "notes_on_the_results": {"notes": ["The plasma frequency is 4.12 eV at 7° from the normal to the bc plane, 3.11 at 7° from c and 2.83 along b, with a root mean square of 3.40. On their own k-mesh, these sums have 0.23 states per eV and atom at the Fermi level.", "The resistivity times λ is 19.3 × 10⁻¹⁶ Ω m² at 9° from the normal to the bc plane, 29.8 at 9° from c and 32.8 along b, with a harmonic mean of 25.9.", "The remaining notes are on the crystal's structure and ground state.", "A non-collinear magnetic order, of which none was calculated, is likely to be lower."]}, "run_times": {"this_property": ["r²SCAN single point with band energies, 22 runs (26 atoms, 270 k-points, spin-polarised): from 3.3 min (bands at 123 k-points) to 5.9 min (bands at 587 k-points) on 16 vCPUs (AMD EPYC), summing to 1.7 h.", "BoltzTraP2, band interpolation and Boltzmann transport, 4 runs (26 atoms, 14 bands): from 4 s (292 irreducible k-points) to 23 s (2,347 irreducible k-points) on 4 vCPUs (Intel Xeon), summing to 41 s.", "BoltzTraP2, band interpolation and Boltzmann transport (26 atoms, 14 bands, 6,562 irreducible k-points): 1.9 min on 32 vCPUs (AMD EPYC).", "Together these used 28 vCPU-hours."]}}